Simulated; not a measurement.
{"formula": "CsBrF", "space_group": "I4/mmm", "property": "infrared spectrum", "method": {"name": "r²SCAN+rVV10, from the harmonic vibrations at Γ and the Born charges, with the response to a field in r²SCAN", "program": "dft", "known_error": "In our tests of r²SCAN on 200 measured infrared and Raman lines of 41 crystals, half of the frequencies were within 1.6% and nine in ten within 7%, soft ones worst, but no intensity was compared with a measurement."}, "notes": ["By symmetry, the optical modes are 3A1g + 3Eg, seen in Raman spectra alone; and 2A2u + 2Eu, seen in infrared spectra alone.", "Only a few kinds of bond are examined in naming a mode's motion, so it may also stretch others.", "The lines are at their harmonic, transverse frequencies. Stability away from Γ wasn't calculated. Intensities are areas, averaged over directions and for a mole of the formula as it's written. A relative one has the largest as 100, and is null where symmetry forbids the line. Brackets give the direction of the field that is absorbed. Only the main shares of the kinetic energy are given.", "The remaining notes are on the crystal's structure and ground state.", "The gap of a halide in r²SCAN+rVV10 is typically 25 to 35% too narrow, by our tests."], "values": {"infrared_active_lines": 4, "strongest_line_cm-1": 139, "its_intensity_km_per_mol": 418, "total_intensity_km_per_mol": 578, "highest_polar_longitudinal_frequency_cm-1": 287, "lines": [{"frequency_cm-1": 31, "symmetry": "Eg", "relative_intensity": null, "raman_active": true, "kinetic_energy": "Cs 73%"}, {"frequency_cm-1": 67, "symmetry": "Eu (⊥ c)", "relative_intensity": 2, "raman_active": false, "kinetic_energy": "Br 65%, Cs 35%", "motion": "shifts Br₂ groups"}, {"frequency_cm-1": 78, "symmetry": "A1g", "relative_intensity": null, "raman_active": true, "kinetic_energy": "Cs 100%"}, {"frequency_cm-1": 85, "symmetry": "A2u (∥ c)", "relative_intensity": 1, "raman_active": false, "kinetic_energy": "Br 64%, Cs 35%", "motion": "shifts Br₂ groups"}, {"frequency_cm-1": 101, "symmetry": "Eg", "relative_intensity": null, "raman_active": true, "kinetic_energy": "Br 64%, Cs 24%", "motion": "turns Br₂ groups"}, {"frequency_cm-1": 139, "symmetry": "A2u (∥ c)", "relative_intensity": 100, "raman_active": false, "kinetic_energy": "F 91%"}, {"frequency_cm-1": 144, "symmetry": "Eu (⊥ c)", "relative_intensity": 35, "raman_active": false, "kinetic_energy": "F 91%"}, {"frequency_cm-1": 161, "symmetry": "Eg", "relative_intensity": null, "raman_active": true, "kinetic_energy": "F 75%, Br 22%"}, {"frequency_cm-1": 235, "symmetry": "A1g", "relative_intensity": null, "raman_active": true, "kinetic_energy": "F 75%, Br 25%"}, {"frequency_cm-1": 279, "symmetry": "A1g", "relative_intensity": null, "raman_active": true, "kinetic_energy": "Br 75%, F 25%", "motion": "stretches Br–Br"}]}, "structure": {"cell": {"a": 4.238, "c": 19.89}, "sites": [["Cs", "4e", 0, 0, 0.1697], ["Br", "4e", 0, 0, 0.44], ["F", "4e", 0, 0, 0.3158]], "relaxed_in": "r²SCAN+rVV10", "starting_structure": "a calculated one from the Materials Project"}, "ground_state": {"method": "r²SCAN+rVV10", "program": "dft", "energy_above_hull_meV_per_atom": 0, "magnetic_order": "none"}, "notes_on_the_results": {"notes": ["The Born charges, as means over directions and each element's atoms, are 1.43 for Cs, 0.23 for Br and −1.65 for F. A line's dipole needn't follow from the mean Born charges, since their principal values run from −0.27 to 1.22 for Br and from −2.75 to −1.10 for F."]}, "run_times": {"this_property": ["r²SCAN+rVV10 finite-difference Γ-point phonons with their ground state (6 atoms, 100 k-points): 17 s on 16 vCPUs (AMD EPYC).", "r²SCAN DFPT permittivity and Born charges with their ground state (6 atoms, 100 k-points, further k-points of its own for the field's response): 11 s on 4 vCPUs (AMD EPYC).", "Together these used 5.3 vCPU-minutes."]}}